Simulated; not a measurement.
{"formula": "CrNb4S8", "space_group": "P6_3/mmc", "property": "dilute substitutional solute", "of": {"solute": "Ta"}, "method": {"name": "r²SCAN supercell, relaxed in a fixed cell and corrected for its strain", "program": "dft", "known_error": "In pure non-magnetic metals, plain r²SCAN missed 22 measured heats of solution by 0.13 eV on average and up to 0.5, 32 changes of volume by 0.6 Å³ and up to 3.8, with transition metals' the worst, and 18 bindings with a vacancy by 0.07 eV and up to 0.2, and all three heats at saturation were 0.3 to 0.7 eV too high; no compound was checked; no magnet was checked in this functional."}, "notes": ["One atom of Ta took the place of one of Nb or Cr or S in an antiferromagnetic supercell of 104 atoms that repeats every 13.4 Å, and the atoms were relaxed in the fixed cell. Each of seven unlike sites was calculated.", "An element's sites are numbered in the order in which the structure lists them.", "The remaining notes are on the crystal's structure and ground state.", "Without a U, r²SCAN can turn an insulating sulfide or selenide with moments into a metal, as r²SCAN did GaV₄S₈ in our tests, though most such metals had no gap in HSE06 either.", "r²SCAN can give a metal moments that are too large, or that the real one lacks, and can choose the wrong order."], "structure": {"cell": {"a": 6.682, "c": 12.106}, "sites": [["Cr", "2a", 0, 0, 0], ["Nb", "2b", 0, 0, 0.25], ["Nb", "6h", 0.4937, 0.9874, 0.25], ["S", "4f", "1/3", "2/3", 0.1185], ["S", "12k", 0.1661, 0.3322, 0.6212]], "relaxed_in": "r²SCAN", "starting_structure": "a calculated one from the Materials Project"}, "values": {"replaces": "Nb", "site": ["Nb", "2b", 0, 0, 0.25], "heat_of_solution_from_its_element_eV": -3.29, "chemical_potential_of_the_replaced_atom_for_that_heat_from_its_element_eV": -3.39, "heat_of_solution_at_saturation_eV": -0.04, "change_of_volume_Å3_per_solute_atom": 0.1}, "ground_state": {"method": "r²SCAN", "program": "dft", "energy_above_hull_meV_per_atom": 0, "magnetic_order": "antiferromagnetic"}, "notes_on_the_results": {"notes": ["Its heat of solution on Nb1 is −3.29 eV, counted from bcc Ta (space group Im-3m), so dissolving it gives off heat. That is for the growth of the host that favours the solute most, with a chemical potential, counted from the element at 0 K, of −3.39 eV for Nb, in equilibrium with solid Cr₂S₃ from the Materials Project and solid NbS₃ from the Materials Project. The heat would be −3.25 eV on Nb2, −3.25 eV on Nb2, −2.39 eV on Cr, 2.76 eV on S2, 2.77 eV on S2 and 2.89 eV on S1, in the growth that favours each. So those differences needn't be site preferences. The Ta prefers the site of Nb1 to that of Cr by 0.97 eV where the host is grown poorest in Nb, the site of Nb1 to that of Cr by 0.95 eV where it is poorest in Cr, and the site of Nb1 to that of Cr by 0.23 eV where it is poorest in S. At saturation the heat on Nb1 is −0.04 eV, with chemical potentials, counted from the elements at 0 K, of −1.65 eV for Ta and −1.80 eV for Nb, in equilibrium with solid CrTa₄S₈ (structure by analogy). That heat depends on how stable solid CrTa₄S₈ really is, for which only a predicted structure was used. With little or no cost even then, it may dissolve far beyond the dilute limit, or form a compound that isn't listed.", "With the Ta on Nb1, relaxing moves the nearest atoms: 6 S by 0.01 Å inwards. The Ta stays on the site, and as nearest neighbours has 6 S at 2.46 Å. By the cell's stress and the host's bulk modulus, each atom of Ta would hardly change the crystal's volume, by 0.1 Å³. The Ta has next to no moment.", "On Nb2 the Ta would change the volume by −0.2 Å³, has next to no moment, and has 6 S at 2.43 to 2.50 Å. On Nb2 it would change the volume by −0.2 Å³, has next to no moment, and has 6 S at 2.43 to 2.50 Å. On Cr it would change the volume by +3.5 Å³, has next to no moment, and has 6 S at 2.44 Å. On S2 it would change the volume by −3.4 Å³, ends 1.06 Å off the site, has next to no moment, and has 3 S at 2.51 to 2.57 Å and 2 Nb at 2.78 Å.", "No site between the atoms was calculated. Each cell was relaxed again after the Ta had been pushed 0.3 Å off its place, so that no symmetry could hold it. That gained no more than 0.02 eV. A lower form may still have been missed. Zero-point motion and the entropy of vibrations are left out."]}, "run_times": {"this_property": ["Choice of a supercell: 2 s on 16 vCPUs (AMD EPYC).", "r²SCAN single point, 23 runs (spin-polarised): from 44 s (104 atoms, 2×2×2 k-mesh) to 10 min (104 atoms, 96 k-points) on 16 vCPUs, summing to 70 min.", "r²SCAN single point (104 atoms, 96 k-points, spin-polarised): 13 min on 32 vCPUs (Intel Xeon).", "r²SCAN relaxation in a fixed cell, 21 runs (104 atoms, 2×2×2 k-mesh, spin-polarised): from 56 s (4 steps) to 4.9 min (14 steps) on 16 vCPUs, summing to 49 min.", "Together these used 39 vCPU-hours.", "Its runs, timed or not, include those on the perfect crystal, but not any shared ones behind its elements' energies and its competing phases."]}}